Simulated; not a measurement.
{"material": "amorphous SiO₂/largely crystalline HfO₂ with an oxide layer of 75% Sn and 25% W", "family": "dipole layers between amorphous silica and largely crystalline hafnia", "design": {"dopant": "Sn", "codopant": "W", "share": 25}, "added_cations_1e14_per_cm2": {"Sn": 5.44, "W": 1.81}, "method": "Learned potentials made this structure. NEP89 quenched the two films, and PET-MAD relaxed them, and then, with every mass set to 25 u, melted the middle of the stack at 5000 K, held it at 3200 K for 4.5 ps, cooled it to 1400 K in 9 ps and then to 100 K, and relaxed it. r²SCAN at 500 eV (PAW, Γ point, dipole correction) then relaxed it for up to 12 steps, towards 0.12 eV/Å. Atoms tagged 0 stayed where the potentials put them, and those tagged 2 moved as one body. The undoped stacks' and crystalline oxides' values were calculated beforehand in the DFT code, with the same PAW files. A threshold shift is the vacuum step of a blank, which is the same stack with a layer of HfO₂, less this stack's.", "check_against_measurements": "This method missed its check: for six elements, differences between mean shifts were 0.32 V off, where 0.25 was allowed and predicting no change gives 0.44. That supports a large change's direction, and not its size. The other quantities are unchecked. No measured shift was compared for Sn. No measured shift was compared for W.", "limits": "There is no silicon channel, gate metal or fixed charge, and the layer was put at the interface by hand. The potentials have no explicit long-range electrostatics. PET-MAD's energies favour large dipoles more than r²SCAN's do, so it probably exaggerates differences between layers. The slab's free faces can set its gap. The melt's height is fixed by an assumed volume for each oxide, which the added thickness mostly repeats.", "note": "This is one small glass. Its step scatters from glass to glass by 0.6 to 1.2 V, depending on the layer, so only the mean of many is a prediction. A state's shares are as the DFT code divides it among the atoms, and another division would give other shares.", "zero_of_the_shifts": "The blank only adds HfO₂ to HfO₂, which should shift nothing, yet its vacuum step lies 0.26 ± 0.05 V from that of the stack with no layer, for an unknown cause. So the zero of these shifts is unsure by about that much, and those from the blank were mostly more negative than the measured ones. This layer's mean shift is negative from the blank and positive from the stack with no layer, so the calculation doesn't show which way it moves a threshold.", "threshold_shift_of_all_cells_V": {"mean": -0.111, "standard_error": 0.076, "cells": 116, "mean_from_the_stack_with_no_layer": 0.153}, "r2SCAN": {"vacuum_step_hafnia_less_silica_eV": -1.847, "slab_gap_eV": 2.437, "highest_filled_state_shares": {"O": 0.96, "Si": 0.04, "Hf": 0.0, "Sn": 0.0, "W": 0.0}, "lowest_empty_state_shares": {"O": 0.38, "Si": 0.0, "Hf": 0.05, "Sn": 0.05, "W": 0.51}, "threshold_shift_V": 0.347, "largest_force_left_eV_per_angstrom": 0.079, "dopants": {"Sn": {"effective_coordination_number": 4.73, "oxygen_bond_angstrom": 2.014, "share_of_its_oxygens_on_Si": 0.6, "share_of_its_oxygens_on_Hf": 0.2}, "W": {"effective_coordination_number": 5.45, "oxygen_bond_angstrom": 1.9, "share_of_its_oxygens_on_Si": 0.0, "share_of_its_oxygens_on_Hf": 0.75}}, "Si_O_Si_bridges": 40, "oxygens_on_one_Si": 16, "O_O_bonds": 0}, "structure_from_the_learned_potentials": {"cell_angstrom": [10.5, 10.5, 30.0], "elements": "O Si O O O O Si O O O Si O O O Si O O Si O Si O Si O O O Si O Si Si O Si Si O O O O Si O O O O O Si O O O O O Si Si Si Si O O O O O O O O Si O O Si Si Si O O Si O Si O O Hf O Hf Hf Hf Hf O Hf O Hf Hf O O Hf O Hf O Hf O Hf O O Hf O O O Hf O Hf O O O O O O O O O O Hf O O O O O O O O O O O Hf Hf Hf O Hf O O Hf O O O O Hf O Hf O Hf O O O O O Sn O O Sn O O O O O O W O W O Sn O O Sn O O O Sn O Sn", "tags": "01010000100110100100010101110100001000111101111011010101101111101001001111221122122112121211222211111221222112212122211112221221111212111222212111111111111111111111111111", "positions_angstrom": [[2.121, 7.28, 5.415], [7.565, 7.913, 12.613], [10.264, 1.556, 8.15], [3.197, 3.252, 15.743], [2.691, 8.242, 7.905], [8.355, 8.876, 6.97], [4.831, 10.38, 6.299], [0.05, 10.174, 6.19], [6.912, 3.475, 13.636], [6.27, 8.581, 8.538], [0.687, 0.964, 6.927], [5.515, 8.388, 15.863], [1.523, 2.915, 10.042], [10.127, 7.461, 5.786], [4.087, 9.4, 12.037], [0.096, 8.623, 8.202], [5.405, 4.219, 6.565], [5.958, 8.264, 10.129], [1.073, 3.748, 7.755], [0.381, 2.865, 8.909], [3.674, 9.359, 5.721], [9.094, 3.834, 11.133], [3.021, 3.514, 5.892], [0.789, 9.393, 13.323], [0.8, 4.905, 5.431], [4.367, 4.371, 15.949], [4.46, 5.333, 14.599], [6.676, 2.755, 12.225], [0.868, 6.426, 5.999], [7.167, 1.202, 12.335], [1.425, 3.586, 6.18], [3.498, 0.993, 8.522], [4.831, 1.484, 5.825], [4.603, 10.494, 7.891], [0.42, 8.014, 11.01], [6.742, 6.724, 6.808], [9.913, 8.779, 6.74], [4.023, 2.496, 8.124], [3.526, 1.04, 10.139], [3.572, 4.615, 10.507], [7.066, 9.303, 13.276], [9.179, 5.409, 11.524], [6.857, 8.356, 7.052], [4.806, 7.155, 10.483], [4.189, 8.305, 13.195], [9.627, 3.59, 9.623], [7.318, 7.924, 10.998], [1.055, 6.288, 7.618], [3.917, 6.01, 9.747], [10.346, 8.333, 14.175], [1.317, 7.613, 8.508], [1.093, 9.341, 11.689], [0.813, 2.128, 5.777], [2.644, 9.19, 11.321], [2.126, 0.716, 7.669], [5.176, 2.622, 11.655], [2.694, 2.623, 12.164], [6.137, 9.443, 6.056], [9.853, 2.913, 12.254], [2.352, 6.667, 9.628], [3.899, 1.656, 11.618], [6.48, 0.665, 14.955], [7.523, 3.48, 11.071], [5.452, 5.758, 7.178], [7.361, 0.333, 13.655], [3.242, 7.932, 6.387], [4.287, 6.706, 6.572], [5.269, 9.516, 10.911], [4.372, 2.923, 6.581], [5.309, 5.519, 8.785], [2.279, 3.853, 11.138], [9.15, 7.883, 13.043], [4.224, 1.979, 20.591], [7.711, 5.699, 19.121], [2.56, 3.376, 22.564], [4.311, 4.791, 23.05], [4.304, 5.722, 19.093], [9.508, 8.223, 20.475], [4.31, 10.038, 23.063], [6.065, 5.903, 22.769], [6.029, 8.308, 20.363], [9.559, 3.373, 22.568], [0.81, 4.788, 23.05], [2.605, 8.311, 20.477], [4.259, 4.488, 20.905], [2.56, 0.651, 22.767], [9.563, 3.094, 20.469], [4.309, 8.664, 24.535], [4.233, 0.518, 19.186], [7.806, 3.415, 24.522], [5.88, 10.13, 16.568], [4.06, 0.556, 17.012], [9.561, 2.122, 24.151], [2.56, 8.625, 22.58], [4.307, 3.419, 24.52], [0.811, 10.036, 23.063], [5.716, 3.5, 16.191], [0.848, 1.284, 14.919], [9.86, 9.646, 19.023], [7.801, 0.512, 19.182], [2.393, 9.83, 19.096], [7.812, 4.788, 23.053], [0.81, 6.223, 24.58], [7.77, 9.748, 20.763], [4.311, 0.98, 24.58], [6.058, 3.378, 22.566], [6.058, 8.626, 22.58], [0.774, 4.479, 20.913], [7.933, 4.513, 20.833], [0.811, 0.978, 24.581], [0.813, 3.417, 24.52], [0.825, 7.266, 20.751], [2.561, 7.37, 24.159], [7.898, 10.396, 17.173], [7.816, 6.222, 24.583], [9.56, 0.645, 22.772], [6.062, 0.651, 22.769], [4.337, 7.224, 20.666], [9.774, 4.246, 18.82], [4.324, 9.766, 20.856], [2.558, 7.005, 18.921], [9.562, 5.901, 22.765], [9.559, 8.622, 22.578], [4.31, 6.224, 24.579], [6.028, 3.057, 20.446], [7.809, 10.036, 23.065], [6.061, 2.126, 24.15], [2.505, 4.488, 18.998], [2.552, 3.183, 20.446], [6.78, 6.739, 13.379], [6.09, 6.906, 18.834], [2.561, 2.127, 24.149], [7.733, 7.22, 20.705], [2.559, 5.903, 22.764], [6.061, 1.573, 18.928], [6.026, 4.41, 19.046], [0.895, 5.839, 19.223], [7.811, 0.977, 24.585], [9.562, 7.369, 24.159], [0.811, 8.664, 24.535], [6.062, 7.372, 24.161], [2.396, 1.74, 18.755], [7.806, 8.663, 24.536], [9.43, 4.432, 15.082], [9.648, 1.524, 19.035], [0.806, 9.833, 20.945], [5.151, 7.131, 14.412], [8.094, 4.913, 17.13], [4.192, 5.426, 17.145], [0.211, 6.37, 12.19], [7.824, 2.002, 20.651], [0.517, 5.777, 17.092], [8.959, 0.612, 14.052], [0.791, 0.418, 17.322], [0.774, 3.09, 16.914], [5.845, 9.631, 18.701], [10.018, 4.346, 16.805], [8.765, 2.334, 16.447], [0.769, 0.425, 19.354], [0.499, 0.33, 11.361], [2.283, 1.745, 16.59], [0.862, 1.85, 20.66], [1.451, 4.906, 11.986], [0.157, 1.335, 13.046], [9.87, 9.008, 15.528], [9.516, 6.791, 19.031], [0.661, 6.931, 14.054], [9.603, 0.478, 16.097], [4.035, 0.416, 12.654], [7.511, 3.61, 15.501]]}, "structure_after_r2SCAN": {"cell_angstrom": [10.5, 10.5, 30.0], "elements": "O Si O O O O Si O O O Si O O O Si O O Si O Si O Si O O O Si O Si Si O Si Si O O O O Si O O O O O Si O O O O O Si Si Si Si O O O O O O O O Si O O Si Si Si O O Si O Si O O Hf O Hf Hf Hf Hf O Hf O Hf Hf O O Hf O Hf O Hf O Hf O O Hf O O O Hf O Hf O O O O O O O O O O Hf O O O O O O O O O O O Hf Hf Hf O Hf O O Hf O O O O Hf O Hf O Hf O O O O O Sn O O Sn O O O O O O W O W O Sn O O Sn O O O Sn O Sn", "tags": "01010000100110100100010101110100001000111101111011010101101111101001001111221122122112121211222211111221222112212122211112221221111212111222212111111111111111111111111111", "positions_angstrom": [[2.121, 7.28, 5.415], [7.536, 7.857, 12.516], [10.264, 1.556, 8.15], [3.124, 3.219, 15.36], [2.691, 8.242, 7.905], [8.355, 8.876, 6.97], [4.831, 10.38, 6.299], [0.05, 10.174, 6.19], [6.914, 3.441, 13.316], [6.27, 8.581, 8.538], [0.687, 0.964, 6.927], [5.42, 8.398, 15.578], [1.498, 2.892, 10.053], [10.127, 7.461, 5.786], [3.988, 9.354, 11.901], [0.096, 8.623, 8.202], [5.405, 4.219, 6.565], [5.931, 8.239, 10.096], [1.073, 3.748, 7.755], [0.381, 2.865, 8.909], [3.674, 9.359, 5.721], [8.991, 3.848, 10.972], [3.021, 3.514, 5.892], [0.72, 9.373, 13.08], [0.8, 4.905, 5.431], [4.272, 4.342, 15.55], [4.369, 5.257, 14.174], [6.628, 2.691, 11.938], [0.868, 6.426, 5.999], [7.141, 1.141, 12.002], [1.425, 3.586, 6.18], [3.498, 0.993, 8.522], [4.831, 1.484, 5.825], [4.603, 10.494, 7.891], [0.396, 7.922, 10.796], [6.742, 6.724, 6.808], [9.913, 8.779, 6.74], [4.023, 2.496, 8.124], [3.436, 0.999, 10.122], [3.575, 4.588, 10.533], [7.032, 9.264, 13.128], [9.074, 5.398, 11.444], [6.857, 8.356, 7.052], [4.796, 7.13, 10.493], [4.026, 8.23, 13.034], [9.629, 3.676, 9.508], [7.303, 7.87, 10.912], [1.055, 6.288, 7.618], [3.922, 5.977, 9.75], [10.331, 8.32, 13.994], [1.317, 7.613, 8.508], [1.023, 9.288, 11.452], [0.813, 2.128, 5.777], [2.581, 9.164, 11.116], [2.126, 0.716, 7.669], [5.09, 2.55, 11.529], [2.632, 2.583, 12.156], [6.137, 9.443, 6.056], [9.722, 2.875, 12.065], [2.384, 6.615, 9.591], [3.813, 1.603, 11.587], [6.387, 0.735, 14.606], [7.434, 3.461, 10.784], [5.452, 5.758, 7.178], [7.31, 0.323, 13.36], [3.242, 7.932, 6.387], [4.287, 6.706, 6.572], [5.234, 9.497, 10.859], [4.372, 2.923, 6.581], [5.309, 5.519, 8.785], [2.268, 3.838, 11.131], [9.126, 7.83, 12.895], [4.089, 2.001, 20.188], [7.549, 5.745, 18.683], [2.411, 3.375, 22.134], [4.162, 4.789, 22.62], [4.156, 5.754, 18.657], [9.356, 8.234, 20.052], [4.161, 10.036, 22.633], [5.916, 5.901, 22.339], [5.882, 8.328, 19.946], [9.41, 3.371, 22.138], [0.661, 4.786, 22.62], [2.464, 8.325, 20.05], [4.118, 4.504, 20.468], [2.411, 0.649, 22.337], [9.417, 3.127, 20.04], [4.16, 8.662, 24.105], [4.096, 0.551, 18.792], [7.657, 3.414, 24.092], [5.746, 10.177, 16.188], [3.915, 0.56, 16.621], [9.412, 2.12, 23.722], [2.411, 8.623, 22.15], [4.158, 3.417, 24.09], [0.662, 10.035, 22.633], [5.627, 3.498, 15.843], [0.815, 1.256, 14.587], [9.684, 9.688, 18.624], [7.659, 0.536, 18.799], [2.251, 9.874, 18.71], [7.663, 4.787, 22.623], [0.661, 6.221, 24.15], [7.618, 9.752, 20.362], [4.162, 0.978, 24.15], [5.908, 3.377, 22.136], [5.909, 8.624, 22.15], [0.632, 4.486, 20.482], [7.798, 4.527, 20.381], [0.662, 0.977, 24.152], [0.664, 3.415, 24.09], [0.681, 7.278, 20.323], [2.412, 7.368, 23.729], [7.766, 10.45, 16.795], [7.667, 6.221, 24.153], [9.411, 0.644, 22.342], [5.914, 0.649, 22.339], [4.193, 7.233, 20.241], [9.688, 4.253, 18.379], [4.184, 9.772, 20.435], [2.415, 7.042, 18.487], [9.413, 5.899, 22.335], [9.41, 8.62, 22.148], [4.161, 6.222, 24.149], [5.888, 3.087, 20.014], [7.66, 10.034, 22.635], [5.912, 2.125, 23.72], [2.377, 4.525, 18.568], [2.42, 3.213, 20.015], [6.749, 6.708, 13.314], [5.945, 6.957, 18.394], [2.412, 2.125, 23.719], [7.579, 7.228, 20.284], [2.41, 5.901, 22.334], [5.922, 1.619, 18.508], [5.88, 4.45, 18.619], [0.754, 5.866, 18.804], [7.662, 0.976, 24.155], [9.413, 7.367, 23.729], [0.662, 8.662, 24.105], [5.913, 7.37, 23.731], [2.271, 1.787, 18.351], [7.657, 8.661, 24.106], [9.337, 4.505, 14.684], [9.506, 1.563, 18.629], [0.643, 9.826, 20.524], [5.033, 7.069, 14.206], [7.986, 4.958, 16.729], [4.088, 5.471, 16.69], [0.147, 6.327, 12.064], [7.68, 2.023, 20.244], [0.411, 5.838, 16.679], [8.908, 0.581, 13.756], [0.671, 0.448, 16.968], [0.725, 3.157, 16.464], [5.721, 9.68, 18.307], [9.947, 4.386, 16.388], [8.713, 2.38, 16.059], [0.617, 0.447, 18.966], [0.412, 0.262, 11.088], [2.167, 1.742, 16.192], [0.732, 1.851, 20.26], [1.383, 4.862, 11.952], [0.113, 1.306, 12.748], [9.834, 9.022, 15.318], [9.367, 6.814, 18.61], [0.669, 6.935, 13.887], [9.495, 0.491, 15.782], [3.92, 0.342, 12.595], [7.425, 3.639, 15.171]]}, "run_times": ["melt and quench of 2 cells with the learned potential PET-MAD, 64 runs (170 atoms): 2,104 to 5,144 s each on 4 vCPUs (AMD EPYC, Intel Xeon).", "r²SCAN relaxation, 128 runs (170 atoms): 124 to 938 s each on 16 vCPUs (AMD EPYC, Intel Xeon).", "HSE06 single point, 3 runs (170 atoms): 432 to 1,078 s each on 16 vCPUs (AMD EPYC, Intel Xeon)."]}